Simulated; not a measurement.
{"formula": "SrPb2GeTe4", "space_group": "P2/m", "property": "refractive index and optical absorption", "method": {"name": "r²SCAN with spin–orbit coupling, by independent particles, with the shift that would give HSE06's gap without the coupling, and without excitons, local fields or phonons", "program": "dft", "known_error": "In our tests it missed 15 measured gaps of compounds of Tl, Pb or Bi by 0.4 eV on average, mostly too low, and eight refractive indices were 4% too high."}, "notes": ["Each transition is smeared by 0.1 eV, which limits how well an onset is placed.", "The remaining notes are on the crystal's structure and ground state.", "The ground state's two gaps alone don't show whether spin–orbit coupling has inverted the bands.", "Without spin–orbit coupling, the gap in r²SCAN+rVV10 of a compound of Pb, Bi or Po can be far wider than the real one, as it is in PbTe and Bi₂Te₃.", "With spin–orbit coupling a gap in r²SCAN+rVV10 is usually too narrow, unless the bands are inverted, so it needn't be nearer the real one than the gap without."], "values": {"refractive_index_at_long_wavelengths": 4.59, "electronic_permittivity": 21.0, "refractive_index_at_589_nm": 4.52, "refractive_index_at_589_nm_by_polarisation": {"along b": 4.48, "at 48° from c": 4.32, "at 29° from a": 4.78}, "birefringence_at_long_wavelengths": 0.121, "birefringence_at_589_nm": 0.468, "abbe_number": null, "onset_of_direct_absorption_at_1_per_μm_eV": 0.6, "onset_above_band_gap_eV": 0.24, "onset_of_direct_absorption_at_10_per_μm_eV": 1.33, "direct_absorption_at_589_nm_per_μm": 71, "efficiency_of_an_ideal_solar_cell_0.5_μm_thick_by_direct_absorption_percent": 6.0}, "structure": {"cell": {"a": 7.857, "b": 4.526, "c": 7.897, "beta": 109.34}, "sites": [["Sr", "1a", 0, 0, 0], ["Pb", "1e", 0.5, 0.5, 0], ["Pb", "1g", 0.5, 0, 0.5], ["Ge", "1f", 0, 0.5, 0.5], ["Te", "2m", 0.2348, 0, 0.7308], ["Te", "2n", 0.2442, 0.5, 0.2625]], "relaxed_in": "r²SCAN+rVV10", "starting_structure": "a calculated one from the Alexandria database"}, "ground_state": {"method": "r²SCAN+rVV10", "program": "dft", "energy_above_hull_meV_per_atom": 73, "magnetic_order": "none"}, "notes_on_the_results": {"notes": ["Every transition is moved up by 0.17 eV, which without the coupling would make the least direct gap 1.23 eV, as in HSE06. The coupling narrows r²SCAN's least direct gap by 0.63 eV, to 0.42 eV, which the shift makes 0.60 eV. It narrows r²SCAN's band gap by 0.67 eV, and the same change turns the 1.02 eV in HSE06 into 0.36 eV.", "The polarisations' onsets lie close together: their spread, from where one reaches 1 per μm to where all do, is 0.02 eV.", "Up to 8 eV, the mean ε₂, smoothed by 0.1 eV, has a peak of 33 at 1.8 eV.", "Light of 589 nm lies above the direct gap, so the index there is the real part of a complex one, which we haven't tested and which can change fast with the wavelength. The mean index doesn't rise from 656 nm to 486, where it is 5.05 and 3.26, so it has no Abbe number.", "Sunlight (AM1.5G) offers 67.6 mA/cm² above the band gap of 0.36 eV, of which a film 500 nm thick on a mirror, with no reflection at its front, absorbs 55.6 by direct transitions. With only the radiative loss of a perfect absorber with that gap, a film's efficiency would be 6.0%.", "Without the coupling, by the same functional and shift, absorption would reach 1 per μm at 1.34 eV, which is 0.32 eV above its band gap of 1.02 eV; the spread between polarisations would be 0.13 eV; at 589 nm the absorption would be 69 per μm and the index 5.41; a film's efficiency would be 23.8%."]}, "run_times": {"this_property": ["r²SCAN single point, 2 runs (8 atoms): 3 s (32 k-points) and 7 s (128 k-points) on 4 vCPUs (AMD EPYC).", "r²SCAN single point with band energies (8 atoms, 96 k-points, bands at 162 k-points): 7 s on 16 vCPUs (AMD EPYC).", "r²SCAN single point with band energies (8 atoms, 96 k-points, bands at 62 k-points): 11 s on 4 vCPUs (AMD EPYC).", "HSE06 single point with band energies (8 atoms, 54 k-points, bands at 8 k-points): 28 s on 16 vCPUs (Intel Xeon).", "r²SCAN+SOC single point with band energies (8 atoms, 54 k-points, with a search for the band edges over many further k-points): 42 s on 16 vCPUs (Intel Xeon).", "r²SCAN+SOC ground state and band symmetries (8 atoms, 96 k-points): 41 s on 16 vCPUs (AMD EPYC).", "r²SCAN+SOC single point with independent-particle optics (8 atoms, 150 k-points, 1,200-point k-mesh for the optics, 218 bands): 8.9 min on 16 vCPUs (Intel Xeon).", "r²SCAN single point with independent-particle optics (8 atoms, 150 k-points, 1,200-point k-mesh for the optics, 109 bands): 27 s on 16 vCPUs (AMD EPYC).", "r²SCAN single point with independent-particle optics (8 atoms, 120 k-points, 60-point k-mesh for the optics, 109 bands, k·p interpolation between the k-points): 27 s on 4 vCPUs (AMD EPYC).", "Together these used 3.1 vCPU-hours."]}}